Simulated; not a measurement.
{"formula": "NaNbO3", "space_group": "R3c", "property": "Seebeck coefficient against doping and temperature", "of": {"carriers": "holes"}, "method": {"name": "Boltzmann equation at a constant relaxation time, on r²SCAN's bands with spin–orbit coupling", "program": "The DFT code and BoltzTraP2 26.3.1", "known_error": "In our only tests with gaps over 1 eV in r²SCAN, on three oxides and TiCoSb, whose gaps reach 2.2 eV, it fell short of all 14 measured coefficients, typically by a third."}, "notes": ["BoltzTraP2 interpolated the bands from 225 k-points that symmetry leaves distinct, and misses further points near the edges by about 1 meV.", "Each mass is that of one parabolic band with as many holes and the same conductivity or Seebeck coefficient.", "The values without an axis are for grains of all orientations side by side.", "While one sign of carrier conducts, the coefficient depends on how the relaxation time changes with energy, and not on its length. The second set of values has scattering in proportion to the density of states, which in doped crystals missed measurements by more, nearly always falling short, and sometimes had the wrong sign.", "Doping only moves the Fermi level in the static crystal's bands, which is crude at 10²¹ per cm³. Phonon drag and polarons are left out, and whether the crystal can be so doped or so heated isn't calculated.", "The remaining notes are on the crystal's structure and ground state.", "In a wide-gap oxide of Ti, V, Nb, Ta, Mo or W, the gap in r²SCAN is typically 0 to 15% below the measured edge of absorption, by our tests."], "caution": "Some of these results are doubtful; see the notes after them.", "values": {"net_doping_per_cm3": [1e+18, 1e+19, 1e+20, 1e+21], "seebeck_coefficient_microvolt_per_K": {"300 K": [820, 622, 424, 226], "600 K": [875, 677, 478, 279], "900 K": [900, 702, 503, 304]}, "seebeck_coefficient_with_scattering_by_density_of_states_microvolt_per_K": {"300 K": [808, 610, 413, 224], "600 K": [873, 675, 476, 278], "900 K": [897, 699, 500, 301]}, "seebeck_coefficient_by_axis_microvolt_per_K": {"a": {"300 K": [821, 623, 425, 227], "600 K": [876, 678, 479, 280], "900 K": [899, 701, 503, 303]}, "c": {"300 K": [818, 620, 422, 224], "600 K": [874, 675, 477, 278], "900 K": [900, 702, 504, 304]}}, "conductivity_over_relaxation_time_1e18_per_ohm_m_s": {"300 K": [0.0077, 0.077, 0.77, 7.8], "600 K": [0.0083, 0.083, 0.83, 8.4], "900 K": [0.0084, 0.084, 0.84, 8.4]}, "conductivity_over_relaxation_time_by_axis_1e18_per_ohm_m_s": {"a": {"300 K": [0.0077, 0.077, 0.77, 7.8], "600 K": [0.0083, 0.083, 0.83, 8.4], "900 K": [0.0084, 0.084, 0.84, 8.4]}, "c": {"300 K": [0.0078, 0.078, 0.78, 7.9], "600 K": [0.0083, 0.083, 0.83, 8.3], "900 K": [0.0083, 0.083, 0.83, 8.3]}}, "fermi_level_below_the_valence_band_top_eV": {"300 K": [-0.18, -0.12, -0.06, 0.01], "600 K": [-0.41, -0.29, -0.17, -0.04], "900 K": [-0.65, -0.47, -0.29, -0.1]}, "conductivity_mass_in_electron_masses": {"300 K": [3.7, 3.7, 3.7, 3.6], "600 K": [3.4, 3.4, 3.4, 3.4], "900 K": [3.4, 3.4, 3.4, 3.3]}, "seebeck_mass_in_electron_masses": {"300 K": [13, 13, 13, 12], "600 K": [9.6, 9.6, 9.6, 9.3], "900 K": [7.7, 7.8, 7.7, 7.5]}, "highest_power_factor_over_relaxation_time_1e10_W_per_m_K2_s": {"300 K": 40, "600 K": 65, "900 K": 77}, "doping_at_that_power_factor_per_cm3": {"300 K": 1e+21, "600 K": 1e+21, "900 K": 1e+21}, "seebeck_coefficient_at_that_power_factor_microvolt_per_K": {"300 K": 226, "600 K": 279, "900 K": 304}, "gap_of_these_bands_eV": 3.3}, "structure": {"cell": {"a": 5.488, "c": 13.77}, "sites": [["Na", "6a", 0, 0, 0], ["Nb", "6a", 0, 0, 0.2396], ["O", "18b", 0.0988, 0.3366, 0.3066]], "relaxed_in": "r²SCAN", "starting_structure": "a measured one from the Crystallography Open Database"}, "ground_state": {"method": "r²SCAN", "program": "dft", "energy_above_hull_meV_per_atom": 0, "magnetic_order": "none"}, "notes_on_the_results": {"notes": ["The bands have a gap of 3.30 eV, against a gap of 3.33 eV without spin–orbit coupling.", "Within 0.3 eV of their top, the valence bands have maxima at Γ (one valley, shared by 2 bands), at the zone-boundary point k = (0, 0.5, 1) (3 valleys, in one spin–orbit branch, 0.01 eV lower) and at Γ (one valley, 0.12 eV lower). Here k is in the reciprocal axes of the conventional cell. Valleys with a barrier of under 15 meV between them count as one. Where the coupling parts the spins, a valley that is named for a point may lie beside it.", "The highest power factor is sought among the dopings of 10¹⁷ to 10²¹ per cm³ that give the coefficient the carriers' own sign, and leave the Fermi level within 0.5 eV of the gap. At 300, 600 and 900 K it is still rising at one of those limits."]}, "run_times": {"this_property": ["r²SCAN+SOC single point with band energies, 3 runs (10 atoms, 108 k-points): from 14 s (bands at 25 k-points) to 86 s (bands at 180 k-points) on 4 vCPUs, summing to 2.3 min.", "BoltzTraP2, band interpolation and Boltzmann transport (10 atoms, 24 bands, 225 irreducible k-points): 12 s on 4 vCPUs (AMD EPYC).", "BoltzTraP2, band interpolation and search for valleys (10 atoms, 24 bands, 225 irreducible k-points): 6 s on 4 vCPUs (AMD EPYC).", "Together these used 10 vCPU-minutes."]}}